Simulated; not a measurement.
{"formula": "Ag2GeSiS4", "space_group": "Pmn2_1", "property": "large polarons", "method": {"name": "r²SCAN, by Fröhlich's model and Feynman's solution of it, from the band masses, the Born charges and the vibrations at Γ", "program": "dft", "known_error": "In our tests on six simple semiconductors and halides, the electrons' coupling lay within 20% of the value that follows from measurements in five (listed by Devreese, arXiv:cond-mat/0004497) and was half of it in CuCl (whose measured phonon we took from memory), and holes, edges of d or f bands and compounds of Pb, Bi or Po weren't tested."}, "notes": ["Masses are in electron masses, at the polar phonons' energy from each band edge, and α is the Fröhlich coupling. The model leaves out short-range forces, which can trap a carrier whatever its α.", "Here k is in the reciprocal vectors of the cell that is given.", "The remaining notes are on the crystal's structure and ground state.", "r²SCAN puts Cu's and Ag's filled d levels too high, so such a compound's gap is typically 0.6 to 1.1 eV too narrow, and can close."], "values": {"electron_frohlich_coupling": 1.73, "electron_polaron_binding_meV": 43, "electron_polaron_mass_m_e": 0.97, "hole_frohlich_coupling": null, "hole_polaron_binding_meV": null, "hole_polaron_mass_m_e": null, "mean_longitudinal_polar_phonon_meV": 25}, "structure": {"cell": {"a": 8.786, "b": 6.511, "c": 6.09}, "sites": [["Ag", "4b", 0.2518, 0.1948, 0], ["Ge", "2a", 0, 0.2856, 0.4673], ["Si", "2a", 0, 0.6555, 0.9978], ["S", "2a", 0, 0.3481, 0.8667], ["S", "2a", 0, 0.6392, 0.3556], ["S", "4b", 0.2039, 0.8063, 0.9109]], "relaxed_in": "r²SCAN", "starting_structure": "a calculated one from the Alexandria database"}, "ground_state": {"method": "r²SCAN", "program": "dft", "energy_above_hull_meV_per_atom": 40, "magnetic_order": "none"}, "notes_on_the_results": {"notes": ["ε∞ is 7.30 and ε₀ is 22.5, and 1/ε∞ − 1/ε₀, as a mean over directions, is 0.0811. The longitudinal polar modes that screen most lie between 13 and 66 meV. One mean stands for them only roughly.", "Electrons, at a point near k = (0, 0.5, 0.4): the conductivity mass is 0.66, and α uses ⟨√m⟩² = 0.75. Summed over the polar modes, α is 1.73, and with a mean phonon of 24 meV the length √(ħ/2mω) is 14.4 Å. The polaron is bound by 43.2 meV, and its mass is 0.97. With the band's anisotropy, the coupling is taken to add to the polaron's mass as α = 1.99 would in a round band. By direction and band, the masses run from about 0.40 to 2.4 or more, so one mass stands for them only roughly. Another valley at a point near k = (0, 0.5, 0), 0.12 eV further from the gap, is left out.", "Holes, at a point near k = (0.46, 0.5, 0.01): the conductivity mass is 0.86, and α uses ⟨√m⟩² = 1.0. Summed over the polar modes, α is 1.96, and with a mean phonon of 25 meV the length √(ħ/2mω) is 12.2 Å. The polaron is bound by 50.3 meV, and its mass is 1.4. With the band's anisotropy, the coupling is taken to add to the polaron's mass as α = 2.38 would in a round band. By direction and band, the masses run from about 0.59 to 3.2 or more, so one mass stands for them only roughly. None of these numbers for the holes counts as a value, since in r²SCAN another valley at the zone-boundary point k = (0, 0.5, 0), or a flat stretch of the band, lies within 0.05 eV of their edge, and the model leaves that out."]}, "run_times": {"this_property": ["r²SCAN DFPT Γ-point phonons, permittivity and Born charges with their ground state (16 atoms, 54 k-points, 567-point k-mesh for the density and further k-points of its own for the field's response): 2.6 min on 16 vCPUs (AMD EPYC).", "r²SCAN single point with band energies, 2 runs (16 atoms, 36 k-points): 28 s (bands at 393 k-points) and 33 s (bands at 105 k-points) on 16 vCPUs.", "r²SCAN single point with band energies, 7 runs (16 atoms, 36 k-points): from 13 s (bands at 18 k-points) to 62 s (bands at 30 k-points) on 4 vCPUs, summing to 3.4 min.", "Together these used 72 vCPU-minutes."]}}